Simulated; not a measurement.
{"formula": "Hg(HF2)2", "space_group": "Fddd", "property": "band gap", "method": {"name": "HSE06, without phonons or spin–orbit coupling, but for the values that name the coupling", "program": "dft"}, "notes": ["The change that spin–orbit coupling makes to the gap is from HSE06 made self-consistent with it.", "Coordinates of k are in the reciprocal axes of the conventional cell."], "caution": "The crystal's structure or ground state is in some doubt; see the notes after the results.", "values": {"band_gap_eV": 4.76, "gap_type": "indirect", "valence_top_at": "zone-boundary point k = (0, 0, 1)", "conduction_bottom_at": "Γ", "least_direct_gap_eV": 4.89, "least_direct_gap_at": "Γ", "band_gap_with_spin_orbit_eV": 4.52, "least_direct_gap_with_spin_orbit_eV": 4.6}, "structure": {"origin_choice": 2, "cell": {"a": 5.579, "b": 10.322, "c": 10.62}, "sites": [["Hg", "8a", 0.125, 0.125, 0.125], ["H", "16g", 0.125, 0.125, 0.5042], ["F", "32h", 0.0319, 0.3048, 0.9929]], "relaxed_in": "r²SCAN", "starting_structure": "a calculated one, made by putting other elements into a structure from the Materials Project or the Crystallography Open Database and relaxing it with the learned potential PET-OMat"}, "ground_state": {"method": "r²SCAN", "program": "dft", "energy_above_hull_meV_per_atom": 0, "band_gap_eV": 3.31, "band_gap_with_spin_orbit_eV": 3.04, "magnetic_order": "none"}, "notes_on_the_results": {"notes": ["The remaining notes are on the crystal's structure and ground state.", "Learned potentials relaxed some other structures of this formula and put them higher, and DFT didn't calculate them, so one may still be lower."], "on_the_method": {"known_error": "In our tests on ten ionic halides to which it gave 4 to 6 eV, HSE06 was 1.1 to 2.6 eV narrower than the measured band gap."}}, "run_times": {"this_property": ["HSE06 single point with band energies, 2 runs (14 atoms): 8 s (45 k-points, bands at 5 k-points) and 11 s (3×3×3 k-mesh, bands at 2 k-points) on 16 vCPUs.", "HSE06+SOC single point with band energies (14 atoms, 3×3×3 k-mesh, bands at 2 k-points): 31 s on 16 vCPUs (AMD EPYC).", "Together these used 13 vCPU-minutes."]}}